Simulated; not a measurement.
{"property": "hyperfine couplings of a paramagnetic defect, as ESR and ENDOR would see them", "host": "zinc-blende GaP", "formula": "GaP", "defect": "Ag on a site of Ga", "symbol": "Ag_Ga", "charge": -1, "spin_S": "1/2", "method": "Every coupling is calculated by DFT, and not measured, in the plane-wave PAW program VASP 6.6.1 (a patched build), with the tensors as in Szász, Hornos, Marsman and Gali (Phys. Rev. B 88, 075202). Each is under its method's name: the screened hybrid HSE06; DD-PBE0, an unscreened hybrid with a share of 1/ε∞ = 0.107 of exact exchange (with ε∞ from r²SCAN in our DFT code); the meta-GGA r²SCAN; or the GGA PBEsol. With less exact exchange a trapped carrier tends to spread further. The cell has 216 sites, on r²SCAN's lattice from our DFT code, with one mean-value k-point, a cutoff of 400 eV and the PAW files Ag_sv_GW, Ga_GW and P_GW. The starting structure and the spin came from an earlier search over sites, shapes and spins, in r²SCAN and HSE06 in our DFT code. HSE06 relaxed it at that spin, aiming at forces under 0.05 eV/Å. Each method was then made self-consistent at that one structure and spin, from HSE06's orbitals. To show the one k-point's error, which is probably smaller in the hybrids, PBEsol was also run on a 2×2×2 Monkhorst–Pack mesh. The contact term includes VASP's perturbative term for the core's polarisation at Ag, which VASP finds with a GGA's potential in every method. It leaves out the frozen core's polarisation at Ga and P. No quadrupole coupling is given for Ga, as the field gradient there depends too much on the PAW file or on spin–orbit coupling. The calculation is scalar-relativistic, with no spin–orbit coupling, and so has no g shift and no orbital term. It has no vibrations either. Nuclear spins, moments and abundances are from EasySpin's table, after Stone (IAEA INDC(NDS)-0658 and 0650).", "lab_check": "For transition-metal guests' own nuclei, the method missed its check against 28 measured couplings: HSE06's median error in a coupling's size was 39%, with 8 within 30%. DD-PBE0's was 39%, r²SCAN's 51% and PBEsol's 48%. Even the 16 d³ and d⁵ ions of V to Fe, which have little orbital moment, were all too small in size in HSE06, by 30 to 57%. The 5 d⁷ and d⁸ ions of Co, Ni and Cu, whose orbital term is left out, were all too large, by 15 to 216%. For nuclei other than transition-metal guests' own, the method passed its check against 73 measured couplings of 45 centres: HSE06's median error in a coupling's size was 7%, with 65 within 30%. DD-PBE0's was 7%, r²SCAN's 10% and PBEsol's 19%. HSE06's median error in 16 measured quadrupole couplings' sizes was 8%, and 58 of 71 centres had the point group of their source's model. Signs weren't checked, and many of the measured values were read from abstracts or from others' tables. Another 8 measured centres have no finished calculation.", "known_error": "In tests in HSE06 on a few centres, the largest coupling of the atom with the most spin changed by up to 7% in a cell twice as large (5 centres, in SiC, AlN, Si₃N₄ and HfO₂), by up to 3% with a higher cutoff and finer grids (9 centres), and by under 1% when relaxed further (10). In the first two of those tests, weaker couplings changed by up to 11% and 6%. All of those were at the Γ point. For five more centres in smaller cells of InGaZnO₄, In₂O₃ and ZnO, three of them at a mean-value point, the higher cutoff and finer grids changed none by over 4%. In narrower gaps the spin reaches further, and the errors are larger: for Se⁺ in Si, in PBEsol, 512 sites on a mesh changed the nearest Si's coupling by about 20%, and a weaker one by over a factor of two. Each PAW file was tested on a few small radicals or free ions, against all-electron X2C in PySCF in the same functional, with the coupling's operator by our own code. Each isotope below has VASP's error in a for the worst test with s-like spin, and for the worst with pure p or d spin, whose a comes from polarisation alone, where there was such a test. Those errors are percentages of the all-electron HSE06 value, and a positive one lies on the side away from zero. With p or d spin, much of r²SCAN's and PBEsol's difference from HSE06 in a is this error in the core's treatment, so b and the atoms' spins compare the functionals more fairly. The field gradients weren't tested in that way. Quadrupole couplings of B, Zn, Ga, Ge and In may be somewhat off. Searching 47 defects again, with three times the random moves, found a state that was over 0.1 eV lower at 5 of their 154 stable charges (3%), all in oxides.", "definitions": "Couplings are for H = S·A·I, with the state's whole spin S, and include the sign of the isotope's magnetic moment. The isotropic part a is the contact term. The axial part b is half of the dipolar principal value of largest size, so an axial tensor has a + 2b along its axis and a − b across it. At g = 2, 28.0 MHz splits a line by 1 mT. Vzz is the electric field gradient's principal value of largest size, and η is |Vxx − Vyy|/|Vzz|. In the methods other than HSE06, b and Vzz are from the principal values whose axes lie nearest to HSE06's. An atom's spin is the net spin, in electrons, of all the space that is nearer to it than to any other atom, so a vacancy's is shared among its neighbours. The parts by angular momentum are those within its PAW sphere, which misses much of a diffuse orbital and can take in some of a neighbour's. Places are in Å from the defect's middle. They and the axes are in the Cartesian frame of the primitive cell below. A small v is a vacancy.", "notes": ["Spin lies in the d shell of Ag. Except in high-spin d⁵ and octahedral d³, the missing orbital term can change its couplings by up to a factor of three, or even their sign."], "structure_in_HSE06": {"in_words": "One Ag lies on a 4-fold site of Ga, with 4 P at 2.43 to 2.46 Å.", "atoms_as_element_x_y_z_spin": ["Ag 0.00 0.00 0.00 0.17", "P 1.34 1.37 1.49 0.11", "P 1.35 -1.48 -1.38 0.07", "P -1.44 1.39 -1.39 0.01", "P -1.38 -1.43 1.45 0.33"]}, "spin_on_all_atoms_by_element": {"HSE06": {"Ag": 0.17, "Ga": 0.08, "P": 0.76}, "DD-PBE0": {"Ag": 0.16, "Ga": 0.09, "P": 0.75}, "r²SCAN": {"Ag": 0.16, "Ga": 0.08, "P": 0.77}, "PBEsol": {"Ag": 0.14, "Ga": 0.11, "P": 0.75}, "PBEsol on the mesh": {"Ag": 0.14, "Ga": 0.12, "P": 0.74}}, "isotopes": {"¹⁰⁷Ag": {"I": "1/2", "γ/2π_MHz/T": -1.731, "natural_abundance_percent": 51.839, "tests_on_radicals": {"with pure d spin": {"all_electron_a_in_HSE06_MHz": 108, "VASP's_error_percent": {"HSE06": 2}}, "with s-like spin": {"all_electron_a_in_HSE06_MHz": -1759, "VASP's_error_percent": {"HSE06": 1, "r²SCAN": 1, "PBEsol": 0}}, "VASP's_error_in_b_in_HSE06_percent": 1}}, "³¹P": {"I": "1/2", "γ/2π_MHz/T": 17.251, "natural_abundance_percent": 100.0, "tests_on_radicals": {"with s-like spin": {"all_electron_a_in_HSE06_MHz": 1159, "VASP's_error_percent": {"HSE06": 2, "r²SCAN": -4, "PBEsol": 3}}, "with pure p spin": {"all_electron_a_in_HSE06_MHz": 131, "VASP's_error_percent": {"HSE06": 14, "r²SCAN": -21, "PBEsol": 31}}, "VASP's_error_in_b_in_HSE06_percent": -1}}, "⁶⁹Ga": {"I": "3/2", "γ/2π_MHz/T": 10.248, "Q_barn": 0.171, "natural_abundance_percent": 60.108, "tests_on_radicals": {"with s-like spin": {"all_electron_a_in_HSE06_MHz": 1783, "VASP's_error_percent": {"HSE06": 1, "r²SCAN": -4, "PBEsol": 1}}, "with pure p spin": {"all_electron_a_in_HSE06_MHz": -310, "VASP's_error_percent": {"HSE06": 6, "r²SCAN": 39, "PBEsol": 2}}, "VASP's_error_in_b_in_HSE06_percent": 3}}}, "about_the_shells": "No symmetry was imposed on the runs. The approximate point group has those of the crystal's operations that keep the nearby atoms within 0.07 Å (0.2 Å in a flexible network, if its bonds match), and the main spins and their couplings within 15%, in HSE06 or on a mesh if one was run. Spins and tensors are averaged over it, since the supercell and its k-point often have less symmetry than the defect. Where they split like nuclei by more than that, the group found is too low. A shell is the nuclei of one element that lie about as far from the defect's middle and whose principal values match within about 5% of the largest, by symmetry or by chance. Its values are their mean, and its place, neighbours and axis are those of one of them. Only the defect's own atoms, those with the most spin and the most strongly coupled are given, and none that lies nearly as close to the defect's image in the next cell. The values are for one frozen structure, whose spin can be gathered on fewer atoms than ESR finds. A real centre that hops or tunnels between like distortions shows their average, and one on another of the host's sites may differ.", "shells": [{"nucleus": "¹⁰⁷Ag", "count": 1, "role": "the defect's own", "place_Å": "0.00 0.00 0.00", "from_the_nearest_atom_with_the_most_spin_Å": 2.46, "neighbours": "4 P at 2.43 to 2.46 Å", "spin_on_each_atom": {"HSE06": 0.165, "DD-PBE0": 0.158, "r²SCAN": 0.158, "PBEsol": 0.14, "PBEsol on the mesh": 0.142}, "spin_in_its_sphere_in_HSE06": {"s": -0.003, "p": 0.014, "d": 0.107}, "isotropic_a_MHz": {"HSE06": 36.1, "DD-PBE0": 24.9, "r²SCAN": 27.1, "PBEsol": 11.3, "PBEsol on the mesh": 11.9}, "core's_part_of_a_in_HSE06_MHz": 4.85, "axial_b_MHz": {"HSE06": -14.5, "PBEsol": -10.3, "PBEsol on the mesh": -7.06}, "principal_values_in_HSE06_MHz": [56.2, 45.1, 7.07], "axis_of_b_in_HSE06": "0.67 0.57 -0.48"}, {"nucleus": "³¹P", "count": 1, "role": "the one with the most spin in HSE06", "place_Å": "-1.38 -1.43 1.45", "neighbours": "3 Ga at 2.33 to 2.35 Å and 1 Ag at 2.46 Å", "spin_on_each_atom": {"HSE06": 0.329, "DD-PBE0": 0.282, "r²SCAN": 0.285, "PBEsol": 0.228, "PBEsol on the mesh": 0.19}, "spin_in_its_sphere_in_HSE06": {"s": 0.014, "p": 0.187, "d": -0.001}, "isotropic_a_MHz": {"HSE06": 236, "DD-PBE0": 185, "r²SCAN": 237, "PBEsol": 156, "PBEsol on the mesh": 127}, "axial_b_MHz": {"HSE06": 121, "DD-PBE0": 104, "r²SCAN": 103, "PBEsol": 83.6, "PBEsol on the mesh": 67.3}, "principal_values_in_HSE06_MHz": [478, 115, 114], "axis_of_b_in_HSE06": "0.65 0.55 -0.52"}, {"nucleus": "³¹P", "count": 1, "place_Å": "1.34 1.37 1.49", "from_the_nearest_atom_with_the_most_spin_Å": 3.91, "neighbours": "3 Ga at 2.31 to 2.35 Å and 1 Ag at 2.43 Å", "spin_on_each_atom": {"HSE06": 0.109, "DD-PBE0": 0.107, "r²SCAN": 0.106, "PBEsol": 0.095, "PBEsol on the mesh": 0.096}, "spin_in_its_sphere_in_HSE06": {"s": 0.005, "p": 0.062, "d": 0.001}, "isotropic_a_MHz": {"HSE06": 78.6, "DD-PBE0": 65.3, "r²SCAN": 84.9, "PBEsol": 57.6, "PBEsol on the mesh": 58.0}, "axial_b_MHz": {"HSE06": 40.5, "DD-PBE0": 39.4, "r²SCAN": 38.4, "PBEsol": 34.6, "PBEsol on the mesh": 32.5}, "principal_values_in_HSE06_MHz": [160, 38.9, 37.3], "axis_of_b_in_HSE06": "0.74 0.62 0.24"}, {"nucleus": "³¹P", "count": 1, "place_Å": "1.35 -1.48 -1.38", "from_the_nearest_atom_with_the_most_spin_Å": 3.93, "neighbours": "3 Ga at 2.31 to 2.34 Å and 1 Ag at 2.43 Å", "spin_on_each_atom": {"HSE06": 0.067, "DD-PBE0": 0.069, "r²SCAN": 0.07, "PBEsol": 0.066, "PBEsol on the mesh": 0.071}, "spin_in_its_sphere_in_HSE06": {"s": 0.003, "p": 0.038, "d": 0.001}, "isotropic_a_MHz": {"HSE06": 40.3, "DD-PBE0": 34.9, "r²SCAN": 50.1, "PBEsol": 33.9, "PBEsol on the mesh": 38.2}, "axial_b_MHz": {"HSE06": 25.1, "DD-PBE0": 25.6, "r²SCAN": 25.4, "PBEsol": 24.1, "PBEsol on the mesh": 23.4}, "principal_values_in_HSE06_MHz": [90.4, 15.9, 14.5], "axis_of_b_in_HSE06": "0.80 -0.13 -0.59"}, {"nucleus": "³¹P", "count": 1, "place_Å": "-4.10 -4.10 1.38", "from_the_nearest_atom_with_the_most_spin_Å": 3.81, "neighbours": "4 Ga at 2.36 to 2.38 Å", "spin_on_each_atom": {"HSE06": 0.039, "DD-PBE0": 0.039, "r²SCAN": 0.039, "PBEsol": 0.038, "PBEsol on the mesh": 0.03}, "spin_in_its_sphere_in_HSE06": {"s": 0.002, "p": 0.024}, "isotropic_a_MHz": {"HSE06": 37.0, "DD-PBE0": 32.3, "r²SCAN": 44.0, "PBEsol": 31.8, "PBEsol on the mesh": 28.8}, "axial_b_MHz": {"HSE06": 15.8, "DD-PBE0": 15.8, "PBEsol": 15.4, "PBEsol on the mesh": 11.5}, "principal_values_in_HSE06_MHz": [68.6, 21.5, 20.7], "axis_of_b_in_HSE06": "0.67 0.64 -0.38"}, {"nucleus": "³¹P", "count": 1, "place_Å": "-4.11 -1.37 4.11", "from_the_nearest_atom_with_the_most_spin_Å": 3.81, "neighbours": "4 Ga at 2.36 to 2.38 Å", "spin_on_each_atom": {"HSE06": 0.035, "DD-PBE0": 0.035, "r²SCAN": 0.036, "PBEsol": 0.035, "PBEsol on the mesh": 0.028}, "spin_in_its_sphere_in_HSE06": {"s": 0.002, "p": 0.021}, "isotropic_a_MHz": {"HSE06": 32.1, "DD-PBE0": 28.1, "r²SCAN": 38.9, "PBEsol": 28.0, "PBEsol on the mesh": 25.8}, "axial_b_MHz": {"HSE06": 14.3, "DD-PBE0": 14.3, "r²SCAN": 14.3, "PBEsol": 14.2, "PBEsol on the mesh": 10.9}, "principal_values_in_HSE06_MHz": [60.7, 18.1, 17.5], "axis_of_b_in_HSE06": "0.68 0.39 -0.63"}, {"nucleus": "³¹P", "count": 1, "place_Å": "4.06 4.07 1.39", "from_the_nearest_atom_with_the_most_spin_Å": 7.73, "neighbours": "4 Ga at 2.36 to 2.38 Å", "spin_on_each_atom": {"HSE06": 0.025, "DD-PBE0": 0.027, "r²SCAN": 0.027, "PBEsol": 0.027, "PBEsol on the mesh": 0.022}, "spin_in_its_sphere_in_HSE06": {"s": 0.001, "p": 0.015}, "isotropic_a_MHz": {"HSE06": 25.8, "DD-PBE0": 24.2, "r²SCAN": 32.8, "PBEsol": 24.7, "PBEsol on the mesh": 22.8}, "axial_b_MHz": {"HSE06": 10.1, "DD-PBE0": 10.7, "r²SCAN": 10.6, "PBEsol": 10.7, "PBEsol on the mesh": 8.47}, "principal_values_in_HSE06_MHz": [46.1, 16.0, 15.4], "axis_of_b_in_HSE06": "0.69 0.66 0.30"}, {"nucleus": "⁶⁹Ga", "count": 1, "place_Å": "-0.01 -2.76 2.77", "from_the_nearest_atom_with_the_most_spin_Å": 2.33, "neighbours": "4 P at 2.33 to 2.36 Å", "spin_on_each_atom": {"HSE06": 0.001, "DD-PBE0": 0.001, "r²SCAN": -0.001, "PBEsol": 0.003, "PBEsol on the mesh": 0.003}, "spin_in_its_sphere_in_HSE06": {"s": -0.003, "p": -0.006, "d": 0.007}, "isotropic_a_MHz": {"HSE06": -39.3, "DD-PBE0": -32.2, "r²SCAN": -34.0, "PBEsol": -24.1, "PBEsol on the mesh": -18.4}, "axial_b_MHz": {"HSE06": -0.68, "DD-PBE0": -0.76, "r²SCAN": -1.13, "PBEsol": -0.74, "PBEsol on the mesh": -0.36}, "principal_values_in_HSE06_MHz": [-40.7, -38.9, -38.4], "axis_of_b_in_HSE06": "0.95 -0.23 0.22"}], "agreement_between_methods": {"about": "Each is against HSE06. The overlap is 1 − Σ|s − s′|/Σ(|s| + |s′|) over all atoms, and is 1 where their spins are the same. The counts and the mean are over the shells above that have a principal value of 5 MHz or more in HSE06, and the mean is of the changes' sizes, in the principal value whose axis lies nearest to that of HSE06's largest.", "DD-PBE0": {"overlap_of_the_atoms'_spins": 0.94, "shells_with_the_same_sign_of_a": "8 of 8", "same_strongest_shell": true, "mean_change_in_the_largest_principal_value_percent": 11}, "r²SCAN": {"overlap_of_the_atoms'_spins": 0.94, "shells_with_the_same_sign_of_a": "8 of 8", "same_strongest_shell": true, "mean_change_in_the_largest_principal_value_percent": 11}, "PBEsol": {"overlap_of_the_atoms'_spins": 0.86, "shells_with_the_same_sign_of_a": "8 of 8", "same_strongest_shell": true, "mean_change_in_the_largest_principal_value_percent": 21}}, "host_crystal": {"space_group": "F-43m", "primitive_cell_Å": ["2.7260 -2.7260 0.0000", "-2.7260 0.0000 -2.7260", "2.7260 2.7260 0.0000"], "supercell_matrix": [[-3, -6, -3], [-3, 0, 3], [-3, 0, -3]], "nearest_image_Å": 16.4}, "run_times": ["a rough start in PBEsol or PBEsol+U, an HSE06 relaxation, and the couplings in HSE06 and then in the three other methods, and in PBEsol on a mesh, in VASP (216 atoms): 16,305 s on 32 vCPUs (Intel Xeon)."]}